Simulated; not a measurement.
{"material": "amorphous Ni₆₇Ca₁₆P₁₂W₅", "family": "amorphous metals", "design": {"base": "Ni", "second": "P", "second_percent": 12, "third": "W", "third_percent": 5, "fourth": "Ca", "fourth_percent": 16}, "nominal_atomic_percent": {"Ca": 16.0, "Ni": 67.0, "P": 12.0, "W": 5.0}, "method": "One cell of this glass, which learned potentials quenched from the melt and DFT then relaxed. One cell's values scatter about the glass's. So fast a quench leaves more disorder than a real glass has, and the composition may really crystallise or unmix. VASP then calculated the cells in r²SCAN at one k-point, without spin. A cell counts as relaxed if no force is over 0.15 eV/Å. For the moduli, our DFT code relaxed the atoms of this cell further, to a tolerance of 0.01 eV/Å, in r²SCAN at one k-point, at VASP's volume and with spin treated as in VASP. No atom moved by more than 0.06 Å. Our DFT code then relaxed the atoms again under each of six strains, at ±1%. A cell gives no moduli if an atom then moves by over 0.15 Å. One k-point is coarse for a metal, so a finer mesh could move the moduli either way. The moduli are Voigt's averages, an upper bound. Neighbours are counted within the mean of their solid-angle shells (but within 0.4 Å of the sum of their covalent radii for a pair of B or P with B, Si, P or Ge), and their means are over the atoms. The mean bond length averages each kind of bond's median. The formation energy is from the elements' crystals and molecules, whose runs had their own cutoff and k-meshes, with no correction.", "check_against_measurements": {"summary": "Against measurements on amorphous metals, this method's mean error, and its root-mean-square error in a change, were: density 3% high and 9% (31 cases); Young's modulus 9% low and 17% (58 cases, and 2 with no value). Over amorphous materials of all sorts, they were 1% high and 2% for 50 bond lengths, and 1% high and 13% for 53 coordination numbers. No formation energy or thermal conductivity was compared. Magnetisations were compared almost only for alloys rich in Fe, Co and Ni. The spins start parallel, so a dilute alloy can keep a moment here and really be no ferromagnet, as Co₄₅Y₅₅ did, with 0.12 T. Moduli for which DFT relaxed the atoms under strain, as here, weren't compared with measurements. In those that were, a learned potential proposed how the atoms shift, which relaxes them less fully, and so gives stiffer values. So this record's method is probably further below measured moduli, on average, than that comparison shows.", "properties": {"density": {"bar": "missed, with an error in a change of 9%, against a bar of 5.5% and 80% for predicting no change", "least_change_taken_as_resolved": "10%"}, "Young's modulus": {"bar": "unchecked", "least_change_taken_as_resolved": "22%"}}}, "atoms_in_the_cell": {"Ca": 16, "Ni": 67, "P": 12, "W": 5}, "density_g_per_cm3": 6.812, "youngs_modulus_gpa": 84.222, "mean_coordination": 11.2, "mean_bond_length_angstrom": 2.661, "formation_energy_ev_per_atom": -0.21, "bulk_modulus_gpa": 111.289, "shear_modulus_gpa": 30.651, "failures": [], "structure_from_the_learned_potential": {"cubic_cell_side_angstrom": 11.273, "positions_angstrom": {"Ca": [[11.039, 5.092, 3.124], [0.231, 10.117, 3.138], [6.507, 9.797, 11.272], [8.187, 6.736, 1.006], [3.392, 10.619, 1.062], [4.238, 1.546, 6.321], [2.938, 5.085, 0.44], [9.804, 8.973, 9.639], [4.247, 6.669, 7.383], [9.741, 5.564, 8.677], [1.948, 9.369, 8.766], [10.097, 1.637, 7.968], [6.993, 5.683, 4.427], [6.431, 8.966, 5.544], [2.09, 7.555, 2.799], [2.162, 1.889, 9.688]], "Ni": [[6.633, 10.54, 2.865], [3.217, 4.91, 3.092], [10.916, 7.903, 7.069], [3.331, 1.402, 3.291], [0.144, 5.478, 5.911], [10.708, 10.217, 7.375], [7.062, 1.432, 7.275], [9.253, 6.763, 5.783], [1.05, 9.547, 5.738], [6.695, 7.663, 8.905], [8.795, 10.932, 3.992], [10.638, 0.284, 5.436], [5.407, 5.573, 1.981], [1.545, 0.283, 6.739], [1.301, 6.356, 7.774], [10.459, 7.912, 2.057], [7.871, 2.774, 9.235], [5.506, 3.757, 0.164], [4.261, 4.394, 9.299], [4.483, 4.455, 5.05], [10.888, 2.984, 5.367], [3.51, 2.423, 1.106], [8.877, 3.625, 3.964], [6.465, 2.963, 5.149], [8.503, 0.305, 1.634], [0.389, 3.198, 1.074], [5.387, 1.149, 1.904], [5.494, 2.528, 8.873], [11.114, 7.573, 4.493], [1.502, 6.771, 10.056], [8.701, 0.452, 10.437], [10.493, 1.052, 0.691], [7.862, 3.736, 6.972], [8.649, 1.734, 5.428], [2.565, 5.858, 5.152], [4.803, 0.022, 8.89], [8.502, 8.415, 7.363], [7.129, 10.172, 8.357], [0.651, 3.927, 7.705], [9.93, 9.9, 0.764], [3.019, 4.039, 7.034], [5.777, 6.158, 10.892], [8.84, 7.927, 3.771], [7.44, 6.209, 7.213], [8.508, 10.865, 6.54], [3.26, 8.367, 5.209], [7.138, 3.969, 2.055], [4.508, 7.678, 1.366], [5.039, 1.361, 10.847], [6.633, 0.455, 5.141], [9.835, 2.785, 10.53], [2.146, 3.547, 4.744], [0.473, 4.394, 10.149], [0.84, 8.713, 0.385], [2.903, 10.694, 4.691], [7.93, 4.354, 11.048], [11.17, 6.434, 0.416], [3.771, 9.973, 6.876], [4.58, 8.04, 10.118], [4.518, 9.202, 3.348], [6.504, 8.063, 2.685], [4.539, 6.842, 3.826], [9.751, 9.237, 5.463], [5.495, 4.098, 7.095], [1.281, 1.131, 1.875], [1.245, 1.317, 4.425], [9.235, 2.994, 1.615]], "P": [[1.472, 7.459, 5.949], [5.124, 9.236, 8.412], [9.434, 4.604, 5.831], [6.81, 0.799, 9.346], [8.412, 9.372, 2.298], [0.674, 10.865, 0.192], [4.867, 11.268, 3.898], [10.084, 4.638, 0.321], [2.215, 4.868, 8.971], [1.448, 2.382, 6.486], [1.994, 3.118, 2.576], [2.815, 7.954, 0.01]], "W": [[6.623, 4.917, 9.054], [7.244, 2.024, 0.332], [10.299, 1.627, 3.31], [7.41, 1.782, 3.235], [5.027, 3.313, 2.998]]}}, "structure_relaxed_by_dft": {"cubic_cell_side_angstrom": 11.265, "positions_angstrom": {"Ca": [[10.938, 5.109, 3.125], [0.292, 10.134, 3.131], [6.487, 9.814, 11.263], [8.162, 6.781, 0.926], [3.388, 10.619, 1.089], [4.226, 1.543, 6.32], [2.945, 5.103, 0.433], [9.824, 8.992, 9.634], [4.231, 6.688, 7.432], [9.721, 5.581, 8.682], [1.954, 9.418, 8.813], [10.128, 1.591, 7.971], [6.956, 5.679, 4.464], [6.405, 8.942, 5.587], [2.077, 7.504, 2.755], [2.121, 1.897, 9.719]], "Ni": [[6.609, 10.49, 2.872], [3.195, 4.755, 3.075], [10.915, 7.888, 7.073], [3.343, 1.374, 3.264], [0.211, 5.462, 5.894], [10.725, 10.2, 7.344], [7.084, 1.348, 7.276], [9.279, 6.756, 5.766], [1.077, 9.499, 5.748], [6.681, 7.704, 8.85], [8.812, 10.931, 3.968], [10.659, 0.257, 5.4], [5.416, 5.579, 1.937], [1.535, 0.263, 6.708], [1.268, 6.33, 7.845], [10.485, 7.914, 2.077], [7.892, 2.755, 9.21], [5.504, 3.779, 0.225], [4.281, 4.363, 9.295], [4.479, 4.424, 4.997], [10.851, 3.0, 5.396], [3.494, 2.478, 1.176], [8.85, 3.608, 4.011], [6.447, 2.936, 5.15], [8.411, 0.262, 1.589], [0.397, 3.207, 1.041], [5.422, 1.134, 1.848], [5.545, 2.532, 8.791], [11.148, 7.564, 4.493], [1.502, 6.801, 10.091], [8.704, 0.473, 10.411], [10.456, 1.029, 0.743], [7.837, 3.696, 6.96], [8.662, 1.696, 5.448], [2.637, 5.911, 5.106], [4.784, 0.054, 8.848], [8.527, 8.426, 7.347], [7.132, 10.181, 8.344], [0.633, 3.911, 7.718], [9.91, 9.881, 0.776], [3.003, 4.071, 7.019], [5.757, 6.142, 10.828], [8.85, 7.86, 3.743], [7.469, 6.203, 7.226], [8.53, 10.822, 6.522], [3.247, 8.336, 5.189], [7.198, 4.009, 2.046], [4.527, 7.683, 1.357], [4.946, 1.444, 10.803], [6.634, 0.429, 5.137], [9.842, 2.772, 10.532], [1.957, 3.703, 4.813], [0.462, 4.457, 10.132], [0.845, 8.72, 0.411], [2.925, 10.68, 4.696], [7.905, 4.356, 11.026], [11.117, 6.446, 0.391], [3.74, 9.972, 6.883], [4.595, 8.052, 10.13], [4.52, 9.161, 3.364], [6.502, 8.05, 2.688], [4.509, 6.804, 3.766], [9.752, 9.207, 5.429], [5.464, 4.146, 7.062], [1.299, 1.104, 1.823], [1.271, 1.412, 4.411], [9.251, 3.007, 1.63]], "P": [[1.487, 7.42, 6.012], [5.111, 9.255, 8.429], [9.428, 4.613, 5.866], [6.78, 0.81, 9.381], [8.421, 9.355, 2.313], [0.652, 10.865, 0.152], [4.871, 0.002, 3.884], [10.057, 4.635, 0.319], [2.236, 4.828, 8.976], [1.45, 2.37, 6.495], [1.86, 3.04, 2.686], [2.834, 7.992, 0.017]], "W": [[6.625, 4.887, 9.02], [7.228, 2.029, 0.336], [10.271, 1.647, 3.317], [7.458, 1.759, 3.238], [5.132, 3.304, 2.957]]}}, "run_times": ["tight r²SCAN relaxation in our DFT code, 6 runs (100 atoms): 26 to 71 s each on 16 vCPUs (AMD EPYC, Intel Xeon).", "r²SCAN relaxations in our DFT code at a strain of each sign, 29 runs (100 atoms): 58 to 243 s each on 16 vCPUs (AMD EPYC, Intel Xeon)."]}